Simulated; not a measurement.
{"formula": "VFe9Al2", "space_group": "P4/mmm", "property": "Bader charges", "method": {"name": "r²SCAN, with Bader's analysis of the density", "program": "our DFT code", "known_error": "In our tests on over 100 crystals, our DFT code's and VASP's mean charges of an element differed by 0.01 e in the median, and by about 0.3 e at most, in perchlorates, where our DFT code's match a calculation with all the electrons."}, "notes": ["Sites are numbered by element in the order of the structure's list, and are given only where an element's atoms differ by 0.05 e or more.", "A Bader charge is not an oxidation state: in a salt it's usually smaller, and in an alloy it also counts how the atoms share the space.", "Our own script averages the atoms' charges, and gives any maximum of the density on a bond between two like atoms of a non-metal or metalloid to those atoms.", "Electrons between the atoms, as in an electride, count as an atom's unless the density has a maximum there.", "The remaining notes are on the crystal's structure and ground state.", "r²SCAN puts the magnetic metals Cr, Fe and Co too low in energy beside many of their compounds, so one that has been made can seem unstable, most of all where that element is among its competing phases.", "r²SCAN can give a metal moments that are too large, or that the real one lacks, and can choose the wrong order."], "caution": "The crystal's structure or ground state is in some doubt; see the notes after the results.", "values": {"mean_charges_e": {"V": 0.85, "Fe": -0.43, "Al": 1.5}, "charges_of_unlike_sites_e": {"Fe1": -0.31, "Fe2": -0.42, "Fe3": -0.65, "Fe4": -0.35}, "mean_basin_volumes_Å3": {"V": 10.6, "Fe": 13.4, "Al": 7.0}}, "structure": {"cell": {"a": 3.565, "c": 11.393}, "sites": [["V", "1a", 0, 0, 0], ["Fe", "1c", 0.5, 0.5, 0], ["Fe", "2e", 0, 0.5, 0.5], ["Fe", "2h", 0.5, 0.5, 0.337], ["Fe", "4i", 0, 0.5, 0.1722], ["Al", "2g", 0, 0, 0.3358]], "relaxed_in": "r²SCAN", "starting_structure": "a guess, made by putting other elements into another crystal's structure, and relaxing or resizing it with learned potentials"}, "ground_state": {"method": "r²SCAN", "program": "our DFT code", "energy_above_hull_meV_per_atom": 60, "magnetic_order": "ferrimagnetic"}, "notes_on_the_results": {"notes": ["The remaining notes are on the crystal's structure and ground state.", "Started from a learned potential's guess instead, DFT relaxes the crystal into another form, with space group P4/mmm and 12.05 Å³ per atom, which is 29 meV per atom lower, and which the energy above the hull doesn't count."]}, "run_times": {"this_property": ["Our DFT code, r²SCAN single point with Bader charges (12 atoms, 588 k-points, spin-polarised): 55 s on 16 vCPUs (Intel Xeon)."]}}